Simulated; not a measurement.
{"formula": "Cr2SbS2", "space_group": "P2_1/m", "property": "Mössbauer parameters", "of": {"nucleus": "121Sb"}, "method": {"name": "r²SCAN", "program": "dft", "known_error": "In our tests its isomer shifts missed 16 measured ones by 0.5 mm/s on average, and its quadrupole couplings missed 83 measured ones of various elements, three of them Sb's, by 10% in the median."}, "notes": ["The parameters are for atoms at rest. Velocities are for the γ ray of 37.13 keV. The coupling is eQVzz, for the ground level's tabulated quadrupole moment Q of −543 mb (Stone, IAEA, INDC(NDS)-0833, 2021).", "The hyperfine field rests on the calculated magnetic order, leaves out its orbital and dipolar parts, and isn't given as a value. At Sb in Pd₂MnSb it was 15% too large (Phys. Rev. C 13, OSTI 7362589).", "The isomer shift is against InSb, from the density at the nucleus by a straight line that is fitted to the measured shifts of 16 sites. In our tests that line put InSb itself at +0.47 mm/s, and not at zero. How well it ranks similar crystals hasn't been tested.", "Spin–orbit coupling is left out, which can move the gradients at and beside Sb. In our tests it moved some heavy elements' by next to nothing, and Bi's in Bi₂Se₃ by over half.", "The gradients are those of the magnetic state, whose order, uneven filling of the orbitals or slight distortion can give a site a gradient or an asymmetry that the structure's symmetry forbids.", "The remaining notes are on the crystal's structure and ground state.", "r²SCAN can give a metal moments that are too large, or that the real one lacks, and can choose the wrong order.", "r²SCAN's large moments on Cr made several metals' volumes over 5% too large in our tests."], "values": {"sites": {"Sb": {"isomer_shift_mm_per_s": -0.66, "quadrupole_coupling_mm_per_s": 10.29, "Vzz_1e21_V_per_m2": -23.5, "asymmetry": 0.08, "Vzz_axis": "at 32° to its shortest bond (to Cr)", "contact_hyperfine_field_T": null}}}, "structure": {"cell": {"a": 6.621, "b": 3.546, "c": 8.818, "beta": 106.58}, "sites": [["Cr", "2e", 0.1385, 0.25, 0.1402], ["Cr", "2e", 0.3287, 0.25, 0.5263], ["Sb", "2e", 0.9879, 0.25, 0.6446], ["S", "2e", 0.489, 0.25, 0.3228], ["S", "2e", 0.7804, 0.25, 0.0012]], "relaxed_in": "r²SCAN", "starting_structure": "a guess, made by putting other elements into another crystal's structure, and relaxing or resizing it with learned potentials"}, "ground_state": {"method": "r²SCAN", "program": "dft", "energy_above_hull_meV_per_atom": 108, "magnetic_order": "antiferromagnetic"}, "notes_on_the_results": {"notes": ["At Sb the calculation gives a contact hyperfine field of size 19.0 T.", "By Löwdin's projections, Sb's valence shell holds 1.69 s and 3.48 p electrons, of which the p orbital along the axis of Vzz holds 1.31 electrons, and the two across it 1.08 each on average. These counts move charge from anions to cations, so they compare only between sites with like neighbours, and to about 0.03 electron. In our tests such counts followed large changes of a gradient, but not always those of about 10%. In a few test crystals an s electron was worth about −19 mm/s of shift, and a p electron +1."]}, "run_times": {"this_property": ["r²SCAN single point with electric field gradients, 2 runs (10 atoms, spin-polarised): 1.9 min (910 k-points) and 3.6 min (2,016 k-points) on 16 vCPUs (AMD EPYC).", "r²SCAN single point (10 atoms, 432 k-points, spin-polarised): 73 s on 16 vCPUs (AMD EPYC).", "Together these used 1.8 vCPU-hours."]}}